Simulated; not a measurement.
{"formula": "RbNaSn2As2", "space_group": "P3m1", "property": "effective masses", "method": {"name": "r²SCAN+rVV10 without spin–orbit coupling or phonons, as the bare bands' conductivity masses, averaged over each edge's carriers at 300 K", "program": "The DFT code and BoltzTraP2 26.3.1", "known_error": "In our tests against HSE06 with spin–orbit coupling, r²SCAN's mean masses were 8% off for the electrons of 12 semiconductors and 13% off for the holes of nine, which were mostly too light."}, "notes": ["A carrier's mass is the harmonic mean over directions.", "The distance to the next band is the least at one k-point, among the states within 0.1 eV of the edge.", "Spin–orbit coupling on its heavy atoms can change the masses markedly.", "Coordinates of k are in the reciprocal axes of the conventional cell."], "caution": "The crystal's structure or ground state is in some doubt; see the notes after the results.", "values": {"electron_mass_mₑ": 0.26, "electron_masses_by_direction_mₑ": {"in the ab plane": 0.23, "along c": 0.38}, "electron_density_of_states_mass_mₑ": 0.51, "effective_density_of_conduction_states_at_300_K_per_cm3": 9.2e+18, "conduction_bottom_at": "Γ", "distance_to_the_next_conduction_band_eV": 0.68, "hole_mass_mₑ": 0.36, "hole_masses_by_direction_mₑ": {"in the ab plane": 1.8, "along c": 0.14}, "hole_density_of_states_mass_mₑ": 1.2, "effective_density_of_valence_states_at_300_K_per_cm3": 3.3e+19, "valence_top_at": "near k = (0.05, 0, 0)", "distance_to_the_next_valence_band_eV": 0.73}, "structure": {"cell": {"a": 4.086, "c": 12.379}, "sites": [["Rb", "1a", 0, 0, 0], ["Na", "1b", "1/3", "2/3", 0.4986], ["Sn", "1c", "2/3", "1/3", 0.3038], ["Sn", "1c", "2/3", "1/3", 0.7609], ["As", "1a", 0, 0, 0.6524], ["As", "1b", "1/3", "2/3", 0.1963]], "relaxed_in": "r²SCAN+rVV10", "starting_structure": "a calculated one from the Open Quantum Materials Database"}, "ground_state": {"method": "r²SCAN+rVV10", "program": "dft", "energy_above_hull_meV_per_atom": 3, "magnetic_order": "none"}, "notes_on_the_results": {"notes": ["The remaining notes are on the crystal's structure and ground state.", "At its size, the gap in r²SCAN+rVV10 is typically 20 to 40% too narrow, by our tests, and can be under half the real one."]}, "run_times": {"this_property": ["r²SCAN+rVV10 single point with band energies, 3 runs (6 atoms, 144 k-points): from 8 s (bands at 1 k-point) to 19 s (bands at 50 k-points) on 4 vCPUs (Intel Xeon), summing to 44 s.", "r²SCAN+rVV10 single point with band energies, 4 runs (6 atoms, 144 k-points): from 8 s (bands at 320 k-points) to 23 s (bands at 251 k-points) on 16 vCPUs, summing to 61 s.", "BoltzTraP2, band interpolation and Boltzmann transport (6 atoms, 2 bands, 504 irreducible k-points): 48 s on 4 vCPUs (AMD EPYC).", "Together these used 22 vCPU-minutes."]}}